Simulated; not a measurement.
{"formula": "Ca2PdIn6", "space_group": "P-3m1", "property": "electric field gradients and quadrupole couplings", "method": {"name": "r²SCAN", "program": "dft", "known_error": "In our tests on 74 crystals, 83 quadrupole couplings of various elements lay typically 10% from the measured ones, and within 25% four times in five, though small ones can be far off."}, "notes": ["The gradients are for atoms at rest. Vzz is the tensor's principal value of largest size. A coupling is the size of eQVzz/h, for the isotope's tabulated quadrupole moment Q (Stone, IAEA, INDC(NDS)-0833, 2021).", "Spin–orbit coupling is left out, which can move the gradients at and beside In. In our tests it moved some heavy elements' by next to nothing, and Bi's in Bi₂Se₃ by over half."], "caution": "Some of these results are doubtful; see the notes after them.", "values": {"sites": {"Ca": {"Vzz_1e21_V_per_m2": 1.18, "asymmetry": 0.0, "isotope": "43Ca", "quadrupole_coupling_size_MHz": 1.16, "highest_NQR_line_MHz": 0.249}, "Pd": {"Vzz_1e21_V_per_m2": null}, "In": {"Vzz_1e21_V_per_m2": -4.61, "asymmetry": 0.66, "Vzz_axis": "at 37° to its shortest bond (to Pd)", "isotope": "115In", "quadrupole_coupling_size_MHz": 86.1, "highest_NQR_line_MHz": 13.8}}}, "structure": {"cell": {"a": 6.372, "c": 6.361}, "sites": [["Ca", "2d", "1/3", "2/3", 0.1428], ["Pd", "1a", 0, 0, 0], ["In", "6i", 0.1723, 0.8277, 0.6887]], "relaxed_in": "r²SCAN", "starting_structure": "a calculated one from the Alexandria database"}, "ground_state": {"method": "r²SCAN", "program": "dft", "energy_above_hull_meV_per_atom": 86, "magnetic_order": "none"}, "notes_on_the_results": {"notes": ["In 10²¹ V/m², Vzz comes out as −0.41 (asymmetry 0.00) at Pd. That isn't given as a value, since it changes much with the k-points.", "By Löwdin's projections, In's p orbital along the axis of Vzz holds 0.76 electrons, and the two across it 0.68 each on average. These counts move charge from anions to cations, so they compare only between sites with like neighbours, and to about 0.03 electron. In our tests an imbalance of under 0.2 electron followed the gradient poorly.", "At Ca, a coarser mesh of k-points may change the gradient by up to a quarter, or by 0.04 × 10²¹ V/m² where it is small."]}, "run_times": {"this_property": ["r²SCAN single point with electric field gradients, 2 runs (9 atoms): 10 s (10×10×10 k-mesh) and 18 s (13×13×13 k-mesh) on 16 vCPUs (AMD EPYC).", "r²SCAN single point (9 atoms, 486 k-points): 27 s on 4 vCPUs (AMD EPYC).", "Together these used 9.3 vCPU-minutes."]}}